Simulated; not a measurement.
{"formula": "MgNb2O6", "space_group": "Pbcn", "property": "point defect", "of": {"defect": "Mg on Nb's site"}, "method": {"name": "HSE06 supercell at one k-point, with the atoms relaxed from where r²SCAN left them after a search in PBEsol, and corrected for its size, with r²SCAN's changes of energy in a larger supercell of 288 atoms", "program": "VASP 6.6.1, with our DFT code for the band gap and the permittivities, and pydefect 0.10.1 for the correction", "known_error": "This sort of defect wasn't checked systematically, but donors' levels deeper than 0.1 eV were 0.3 eV from measured ones on average, and anion vacancies' 0.5 eV; those tests had no larger supercell and no relaxation in the hybrid."}, "notes": ["Charges from +3 to −3 were calculated, in a supercell of 144 atoms whose images lie 11.4 Å apart. There, at one mean-value k-point, away from Γ, VASP relaxed 73 defect structures with PBEsol, and then, with r²SCAN, the best at each charge that the defect held. A relaxation stops, often at its first step in the second functional, once it is predicted to gain under 4 meV more in the first or 8 meV in the second, and that gain is counted. One that runs out of steps may have up to 50 meV left. The size correction (after Kumagai and Oba) uses a static permittivity of 14 to 32 by axis.", "Each charge's spin was chosen at a k-point that splits degenerate levels, and in PBEsol unless another came close there, so a higher one may be the true one. This Mg has no valence electron left to give once the defect's charge is −3, so at −1 the further holes are on the host's atoms. Only the nearest neighbours are listed, so longer bonds may be left out.", "The remaining notes are on the crystal's structure and ground state.", "In a wide-gap oxide of Ti, V, Nb, Ta, Mo or W, the gap in r²SCAN is typically 0 to 15% below the measured edge of absorption, by our tests."], "caution": "Some of these results are doubtful; see the notes after them.", "structure": {"cell": {"a": 14.218, "b": 5.716, "c": 5.028}, "sites": [["Mg", "4c", 0, 0.1655, 0.25], ["Nb", "8d", 0.1597, 0.3161, 0.748], ["O", "8d", 0.0793, 0.1154, 0.5904], ["O", "8d", 0.0958, 0.3948, 0.0714], ["O", "8d", 0.2444, 0.375, 0.4202]], "relaxed_in": "r²SCAN", "starting_structure": "a measured one from the Crystallography Open Database"}, "values": {"host_band_gap_eV": 5.31, "stable_charges": null, "transition_levels": [{"charges": "+3/+2", "above_valence_band_eV": null, "below_conduction_band_eV": null}, {"charges": "+2/+1", "above_valence_band_eV": null, "below_conduction_band_eV": null}, {"charges": "+1/0", "above_valence_band_eV": null, "below_conduction_band_eV": null}, {"charges": "0/-1", "above_valence_band_eV": 1.66, "below_conduction_band_eV": 3.65}, {"charges": "-1/-2", "above_valence_band_eV": 1.83, "below_conduction_band_eV": 3.48}, {"charges": "-2/-3", "above_valence_band_eV": 2.69, "below_conduction_band_eV": 2.62}], "capture_of_a_carrier": {"charge_before": -3, "captures": "hole", "zero_phonon_line_eV": 2.69, "relaxation_energy_eV": 2.07, "mean_phonon_energy_meV": 35, "huang_rhys_factor": 59.4, "classical_barrier_to_nonradiative_capture_eV": 0.05, "emission_peak_if_radiative_eV": null, "emission_width_at_300_K_eV": null}}, "ground_state": {"method": "r²SCAN", "program": "our DFT code", "energy_above_hull_meV_per_atom": 0, "magnetic_order": "none"}, "notes_on_the_results": {"notes": ["VASP then relaxed the perfect cell and seven of the defect's structures in HSE06, on the same lattice. The perfect cell's atoms moved by up to 0.03 Å, which gained 0.37 eV, and the defect's structures were given the same moves beforehand. The valence-band top is the perfect cell's highest level, moved by r²SCAN's step from its k-point to the true top. The gap of 5.31 eV is HSE06's by our DFT code on r²SCAN's structure, plus the 0.11 eV by which relaxing widened it at the cell's k-point.", "The study in r²SCAN has these doubts. At a charge of +1, but for the move of the valence-band top to HSE06's, holes are bound hardly more deeply than in the perfect crystal, if at all, and may lie on the host. So that charge isn't counted. Whether a charge more positive than 0 is stable isn't known, since that turns on an energy that this method can't give. The hybrid started only from its structures, so a level beside a charge of +1 isn't settled here either.", "With r²SCAN, VASP also relaxed the states that are stable or nearly so in a larger supercell, of 288 atoms whose images lie 15.2 Å apart, and corrected them likewise. That changed their energies by +0.30 eV at +3, −0.07 eV at +2, +0.02 eV at +1, +0.01 eV at 0, −0.02 eV at −1, −0.09 eV at −2 and −0.11 eV at −3. HSE06 wasn't run in that cell, and its energies at those charges are given the same changes. A still larger cell might move a level by up to as much again, either way.", "As the Fermi level rises through the gap, the defect's charge seems to go from +3 to +2, then +1, then 0, then −1, then −2, then −3. (+3/+2) isn't settled, and came out 0.59 eV above the valence-band top and 4.72 eV below the conduction-band bottom. (+2/+1) isn't settled, and came out 1.06 eV above the valence-band top and 4.25 eV below the conduction-band bottom. (+1/0) isn't settled, and came out 1.33 eV above the valence-band top and 3.98 eV below the conduction-band bottom. (0/−1) lies 1.66 eV above the valence-band top and 3.65 eV below the conduction-band bottom. (−1/−2) lies 1.83 eV above the valence-band top and 3.48 eV below the conduction-band bottom. (−2/−3) lies 2.69 eV above the valence-band top and 2.62 eV below the conduction-band bottom.", "Counting from the valence-band top, the study from r²SCAN's energies, in HSE06's gap of 5.20 eV on r²SCAN's structure, has (+3/+2) at 0.37 eV; (+2/+1) at 0.87 eV; (+1/0) at 1.34 eV; (0/−1) at 1.61 eV; (−1/−2) at 1.63 eV; (−2/−3) at 2.59 eV. Not all of that study's levels are settled.", "At a charge of −3, it has 5 O at 2.01 to 2.16 Å, where Nb had 5 O at 1.79 to 2.07 Å. At a charge of −2, with one unpaired electron and 88% of the atoms' spin on one O, it has 6 O at 2.02 to 2.17 Å, where Nb had 6 O at 1.79 to 2.30 Å. At a charge of −1, it has 6 O at 1.95 to 2.25 Å, where Nb had 5 O at 1.79 to 2.07 Å, and lies 0.4 Å off the site, and one O atom has moved 1.2 Å off its site, and two O have formed a bond of 1.47 Å. At a charge of 0, with one unpaired electron and 90% of the atoms' spin on two O, it has 6 O at 1.92 to 2.34 Å, where Nb had 5 O at 1.79 to 2.07 Å, and lies 0.5 Å off the site, and one O atom has moved 1.3 Å off its site, and two O have formed a bond of 1.34 Å. At a charge of +1, with two unpaired electrons and 86% of the atoms' spin on three O, it has 5 O at 1.90 to 2.13 Å, where Nb had 5 O at 1.79 to 2.07 Å (of which 1 O is now 2.46 Å away), and lies 0.5 Å off the site, and one O atom has moved 1.6 Å off its site, and two O have formed a bond of 1.33 Å.", "The defect's own relaxation in HSE06 gained 0.11 eV at +3, 0.11 eV at +2, 0.06 eV at +1, 0.06 eV at 0, 0.03 eV at −1, 0.02 eV at −2 and 0.02 eV at −3.", "At a charge of −3 the defect can capture a hole from the valence-band top, which frees 2.69 eV. The atoms then move, by 5.4 amu^½ Å in mass-weighted distance, and give 2.07 eV to phonons, so the emission peaks at 0.62 eV. Of that relaxation, 0.24 eV is the correction for the cell's size, mostly for the ions' polarisation beyond it. The motion and its forces are only those within the cell. By the forces that set off that motion, the phonons' mean energy is 35 meV, and so the Huang–Rhys factor is 59. That makes the band 0.63 eV wide at half its height in the cold, and 0.82 eV at 300 K. The two states' parabolas cross 0.05 eV up, which is the classical barrier to capture without light. Any error in HSE06's gap passes into these energies. Stiff modes rule the phonons' mean energy, so the Huang–Rhys factor is a lower bound. By these energies so much of what the capture frees goes to phonons that it would hardly give light, so its peak and width are only for information. In our one test, HSE06 put the emission of C in GaN 0.6 eV too low.", "The charge −1 is stable by only 0.09 eV, which is within this method's error, so it may not be stable at all. In such a compound of Nb, HSE06's gap may be too wide as well as too narrow, and the levels' depths err with it."]}, "run_times": {"this_property": ["Our DFT code, r²SCAN single point (36 atoms, 24 k-points): 10 s on 4 vCPUs (AMD EPYC 9R45).", "Our DFT code, HSE06 single point with band energies (36 atoms, 18 k-points, bands at 6 k-points): 3.7 min on 16 vCPUs (AMD EPYC).", "Our DFT code, r²SCAN single point with band energies (36 atoms, 50 k-points, bands at 4 k-points): 7 s on 16 vCPUs (AMD EPYC).", "Our DFT code, r²SCAN DFPT Γ-point phonons, permittivity and Born charges with their ground state (36 atoms, 24 k-points, further k-points of its own for the field's response): 1.8 min on 16 vCPUs (Intel Xeon).", "pydefect, finite-size charge corrections, 90 runs: 2 to 4 s each on 4 vCPUs, summing to 4.0 min.", "Its runs, timed or not, include those on the perfect crystal, and the semilocal search for the defect's structures."]}}